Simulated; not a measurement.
{"formula": "Li2AgNpCl8", "space_group": "P-1", "property": "band gap", "method": {"name": "HSE06, without phonons or spin–orbit coupling", "program": "dft", "known_error": "We have no test on such magnets, and in our tests on four magnetic dioxides of actinides HSE06 missed the measured gap by 0.3 eV on average."}, "notes": ["The least direct gap is taken within one spin.", "Spin–orbit coupling, which is left out, splits a partly filled f shell, and may change this gap markedly.", "Coordinates of k are in the reciprocal axes of the conventional cell.", "The remaining notes are on the crystal's structure and ground state.", "A partly filled 5f shell has several states in r²SCAN, and a calculation can end in one that is up to 0.1 eV per atom above the lowest, with another gap and another ranking of the magnetic orders.", "The ground state's moments on neptunium are the spins alone, without the orbital moments that spin–orbit coupling brings. The real moments on neptunium, and their order, may be quite different, or they may vanish.", "r²SCAN puts the filled 5f levels of neptunium too high and the empty ones too low, so the real gap may be much wider than r²SCAN's, as it was by 1.5 to 2 eV in our tests of three dioxides.", "r²SCAN+rVV10 can choose the wrong magnetic order, or give one to a crystal that really has none."], "caution": "The crystal's structure or ground state is in some doubt; see the notes after the results.", "values": {"band_gap_eV": 1.52, "gap_type": "between opposite spins", "valence_top_at": "zone-boundary point k = (0.5, 0, −0.5)", "conduction_bottom_at": "zone-boundary point k = (0.5, 0, 0)", "least_direct_gap_eV": 1.77, "least_direct_gap_at": "Γ", "band_gap_with_spin_orbit_eV": null}, "structure": {"cell": {"a": 6.256, "b": 6.865, "c": 7.927, "alpha": 71.02, "beta": 86.64, "gamma": 68.56}, "sites": [["Li", "2i", 0.4004, 0.3806, 0.1738], ["Ag", "1a", 0, 0, 0], ["Np", "1b", 0, 0, 0.5], ["Cl", "2i", 0.0813, 0.2141, 0.6967], ["Cl", "2i", 0.0657, 0.2821, 0.2061], ["Cl", "2i", 0.4015, 0.7468, 0.0566], ["Cl", "2i", 0.4277, 0.7545, 0.5345]], "relaxed_in": "r²SCAN+rVV10", "starting_structure": "a calculated one from the Alexandria database"}, "ground_state": {"method": "r²SCAN+rVV10", "program": "dft", "energy_above_hull_meV_per_atom": 34, "band_gap_eV": 0.45, "band_gap_with_spin_orbit_eV": 0.36, "magnetic_order": "ferrimagnetic", "kind_of_order_is_decided_in_this_method": false}, "notes_on_the_results": {"notes": ["The valence top is in the minority spin, and the conduction bottom in the other.", "HSE06 with spin–orbit coupling isn't set up here for magnets. The change that the coupling makes in r²SCAN+rVV10 would leave a gap of 1.43 eV, but what it does to this partly filled shell there needn't hold in HSE06.", "The remaining notes are on the crystal's structure and ground state.", "The crystal's relaxation moved far from the starting structure.", "The magnetic order is undecided, since the lowest states are too close to rank with confidence.", "The gap depends on the order: in r²SCAN+rVV10 and on the same k-points, another state, with opposed spins and no net moment, has a gap that is 0.06 eV wider."]}, "run_times": {"this_property": ["HSE06 single point with band energies, 2 runs (12 atoms, 36 k-points, bands at 7 k-points, spin-polarised): 4.0 to 8.0 min each on 16 vCPUs.", "PBEsol+U single point, 2 runs (12 atoms, 12 k-points, spin-polarised): 22 s to 2.0 min each on 4 vCPUs (Intel Xeon).", "PBEsol+U search for the lowest filling of the orbitals (12 atoms, 12 k-points, spin-polarised, light settings): 81 s on 4 vCPUs (Intel Xeon).", "Together these used 3.5 vCPU-hours."]}}